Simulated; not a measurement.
{"formula": "Rh3Au2Bi8", "space_group": "Cmmm", "property": "Bader charges", "method": {"name": "r²SCAN+rVV10, with Bader's analysis of the density", "program": "our DFT code", "known_error": "In our tests on over 100 crystals, our DFT code's and VASP's mean charges of an element differed by 0.01 e in the median, and by about 0.3 e at most, in perchlorates, where our DFT code's match a calculation with all the electrons."}, "notes": ["Sites are numbered by element in the order of the structure's list, and are given only where an element's atoms differ by 0.05 e or more.", "A Bader charge is not an oxidation state: in a salt it's usually smaller, and in an alloy it also counts how the atoms share the space.", "Our own script averages the atoms' charges, and gives any maximum of the density on a bond between two like atoms of a non-metal or metalloid to those atoms.", "Electrons between the atoms, as in an electride, count as an atom's unless the density has a maximum there.", "The values leave out spin–orbit coupling."], "structure": {"cell": {"a": 9.625, "b": 14.05, "c": 4.799}, "sites": [["Rh", "2a", 0, 0, 0], ["Rh", "4h", 0.2542, 0, 0.5], ["Au", "4i", 0, 0.2544, 0], ["Bi", "4j", 0, 0.1175, 0.5], ["Bi", "4j", 0, 0.3832, 0.5], ["Bi", "8p", 0.2472, 0.1162, 0]], "relaxed_in": "r²SCAN+rVV10", "starting_structure": "a calculated one from the Alexandria database"}, "values": {"mean_charges_e": {"Rh": -0.55, "Au": -0.6, "Bi": 0.36}, "charges_of_unlike_sites_e": {"Rh1": -0.52, "Rh2": -0.57}, "mean_basin_volumes_Å3": {"Rh": 19.7, "Au": 25.4, "Bi": 26.8}}, "ground_state": {"method": "r²SCAN+rVV10", "program": "our DFT code", "energy_above_hull_meV_per_atom": 141, "magnetic_order": "none"}, "run_times": {"this_property": ["Our DFT code, r²SCAN+rVV10 single point with Bader charges (13 atoms, 288 k-points): 28 s on 16 vCPUs (Intel Xeon)."]}}